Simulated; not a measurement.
{"material": "amorphous Sc₀.₉Si₀.₁O₀.₉₄N₀.₄ on GaN", "family": "amorphous insulators on GaN and silicon carbide", "design": {"channel": "GaN", "host": "Sc", "guest": "Si", "share": 0.1, "nitrogen": 0.3}, "what": "one cell of amorphous Sc₀.₉Si₀.₁O₀.₉₄N₀.₄", "formula": "Sc44N20O46Si5", "method": "Quenched from the melt with the learned potential PET-MAD, which also gave the vibrations, and relaxed with its cell in r²SCAN (our DFT code). The gap with vibrations is from one snapshot, so its difference from the gap at rest is noisy. A gap is at Γ. It passes over one filled level for every 20 anions, and up to as many empty ones that are spread over fewer than ten atoms. The optical permittivity is from r²SCAN in VASP.", "check_against_measurements": {"summary": "Barriers for holes were compared with 18 photoemission values from three groups, mostly of simple oxides on GaN. A change of insulator within one group's values was 0.63 eV off, against 1.03 eV for predicting no change, but among the metal oxides alone it was hardly better than predicting no change. Barriers for electrons failed the same check (1.6 eV off, no better than no change), and oxynitrides, the interface's own dipole and the other properties are unchecked.", "properties": {"barrier for holes": {"bar": "missed, with an error in a change of 0.63 eV, where 0.5 was allowed and predicting no change gives 1.03", "least_change_taken_as_resolved": "0.65 eV"}}, "failed": {"barrier for electrons": "an error in a change of 1.63 eV, against a bar of 0.50 and 1.60 for predicting no change"}}, "known_limit": "Against 12 measured cases on GaN and SiC, ten of this method's conduction edges were within about 0.8 eV, as often high as low. MgO's was about 3 eV too low, and that of an oxide of Al and Ti 1.5 eV too high. So a change in the barrier for electrons between insulators was no better than predicting none.", "caveats": ["By our own rule, a cell is partly crystallised if its cations' strongest Bragg peak is over half a perfect crystal's. Glassy ones have 0.15 to 0.4 of it, and some lie between.", "The hybrid's gaps of these glasses can miss those of real films by about 2 eV either way. Silica's is 9.9 eV against a measured 8.9 (Afanas'ev and Stesmans, 2000), and MgO's barriers on GaN are 2.3 eV for holes and 0.1 for electrons, against a measured 1.2 and 2.8 (Supardan and colleagues, 2019)."], "quench_ps": 13.8, "partly_crystallised": false, "gap_ev": {"r2scan": 3.036, "hse06": 3.939, "dielectric_dependent_pbe0": 4.383, "dielectric_dependent_pbe0_with_vibrations": 3.987}, "cations": {"Sc": {"anions_around": 5.659, "median_bond_angstrom": 2.134}, "Si": {"anions_around": 4.0, "median_bond_angstrom": 1.696}}, "largest_force_left_ev_angstrom": 0.039, "structure_from_learned_potential": {"lattice_angstrom": [[11.47, 0.0, 0.0], [0.0, 11.47, 0.0], [0.0, 0.0, 11.47]], "sites_fractional": [["O", 0.536, 0.0981, 0.2505], ["O", 0.943, 0.5884, 0.6096], ["O", 0.411, 0.5276, 0.1325], ["N", 0.1196, 0.33, 0.9141], ["Sc", 0.825, 0.5671, 0.4761], ["O", 0.6283, 0.3003, 0.6412], ["O", 0.3184, 0.1194, 0.9294], ["Sc", 0.3362, 0.9362, 0.9746], ["Sc", 0.2444, 0.4122, 0.8002], ["Sc", 0.8282, 0.2713, 0.4126], ["N", 0.9255, 0.4858, 0.1178], ["Sc", 0.2469, 0.7078, 0.8447], ["Sc", 0.3779, 0.6126, 0.5963], ["Si", 0.0418, 0.9604, 0.8843], ["Sc", 0.9768, 0.8367, 0.3291], ["O", 0.6973, 0.6019, 0.6032], ["Sc", 0.8285, 0.5253, 0.7225], ["Sc", 0.0507, 0.5027, 0.9704], ["Sc", 0.4415, 0.2434, 0.3171], ["Sc", 0.5135, 0.6729, 0.3594], ["O", 0.056, 0.7962, 0.4877], ["N", 0.7126, 0.9485, 0.8781], ["O", 0.8887, 0.6671, 0.3433], ["O", 0.3027, 0.3602, 0.3613], ["Sc", 0.1063, 0.6417, 0.5716], ["Sc", 0.7402, 0.6678, 0.2317], ["O", 0.5995, 0.1796, 0.9828], ["N", 0.6096, 0.7894, 0.2499], ["O", 0.1329, 0.7393, 0.7114], ["N", 0.8037, 0.7415, 0.0758], ["O", 0.1788, 0.9247, 0.8778], ["Sc", 0.5724, 0.1386, 0.5618], ["O", 0.6822, 0.5209, 0.1146], ["Sc", 0.0403, 0.0849, 0.3626], ["Sc", 0.8201, 0.8314, 0.7934], ["O", 0.2906, 0.2631, 0.125], ["Sc", 0.951, 0.2729, 0.8712], ["Sc", 0.9324, 0.049, 0.1039], ["N", 0.2635, 0.0163, 0.5993], ["O", 0.0323, 0.1015, 0.9222], ["O", 0.3236, 0.2802, 0.704], ["N", 0.2252, 0.1314, 0.3512], ["O", 0.9907, 0.2719, 0.341], ["N", 0.8112, 0.3899, 0.5521], ["Sc", 0.4319, 0.7091, 0.0975], ["Sc", 0.5424, 0.4736, 0.0099], ["O", 0.2776, 0.7491, 0.5393], ["O", 0.768, 0.2862, 0.243], ["N", 0.1618, 0.4633, 0.1821], ["N", 0.9731, 0.9398, 0.7556], ["Si", 0.7686, 0.2655, 0.6317], ["Sc", 0.8748, 0.039, 0.63], ["Sc", 0.2269, 0.7784, 0.3724], ["Si", 0.2521, 0.999, 0.2804], ["O", 0.9045, 0.4492, 0.8645], ["Sc", 0.4318, 0.2242, 0.0211], ["O", 0.4018, 0.662, 0.7589], ["O", 0.0598, 0.1797, 0.15], ["N", 0.6719, 0.5531, 0.3673], ["O", 0.0246, 0.7404, 0.1738], ["Sc", 0.6574, 0.7918, 0.5772], ["Sc", 0.1683, 0.1865, 0.0034], ["O", 0.2323, 0.4975, 0.6196], ["Sc", 0.6813, 0.8767, 0.05], ["O", 0.3174, 0.9974, 0.1551], ["O", 0.5805, 0.3242, 0.3958], ["N", 0.9711, 0.9032, 0.0033], ["O", 0.9146, 0.9965, 0.2742], ["N", 0.4077, 0.3685, 0.9238], ["N", 0.829, 0.2031, 0.7528], ["O", 0.5007, 0.8912, 0.0612], ["Si", 0.3082, 0.0824, 0.4719], ["O", 0.8578, 0.2214, 0.018], ["Sc", 0.5077, 0.334, 0.7712], ["Sc", 0.6585, 0.1704, 0.1527], ["Sc", 0.1732, 0.2949, 0.259], ["Sc", 0.6449, 0.4177, 0.2536], ["N", 0.3576, 0.953, 0.3884], ["O", 0.5006, 0.7388, 0.5198], ["Sc", 0.8085, 0.5734, 0.9914], ["Sc", 0.9249, 0.3163, 0.1578], ["O", 0.1531, 0.6097, 0.3779], ["Sc", 0.4837, 0.9272, 0.2399], ["O", 0.6164, 0.7902, 0.7383], ["Sc", 0.7425, 0.119, 0.9101], ["O", 0.7987, 0.8797, 0.6185], ["O", 0.9829, 0.667, 0.9557], ["O", 0.7747, 0.6528, 0.8284], ["Sc", 0.602, 0.453, 0.5182], ["Sc", 0.3393, 0.364, 0.5428], ["O", 0.4277, 0.528, 0.4385], ["Sc", 0.1047, 0.9001, 0.6275], ["O", 0.516, 0.1347, 0.739], ["N", 0.1317, 0.9212, 0.2997], ["Sc", 0.2982, 0.5364, 0.2954], ["O", 0.4678, 0.4523, 0.6412], ["O", 0.5447, 0.6466, 0.9703], ["Si", 0.9499, 0.7663, 0.0527], ["O", 0.752, 0.0335, 0.0953], ["Sc", 0.3386, 0.1009, 0.7473], ["O", 0.0089, 0.0345, 0.5237], ["O", 0.3081, 0.768, 0.998], ["O", 0.534, 0.3161, 0.1568], ["Sc", 0.5655, 0.9558, 0.772], ["Sc", 0.0304, 0.5753, 0.2392], ["Sc", 0.2822, 0.4426, 0.0476], ["N", 0.7628, 0.1536, 0.5276], ["N", 0.4128, 0.1862, 0.4912], ["O", 0.5576, 0.9599, 0.5862], ["Sc", 0.5765, 0.6329, 0.8035], ["O", 0.6217, 0.4592, 0.8456], ["N", 0.3616, 0.7149, 0.2708], ["N", 0.2139, 0.5469, 0.9118], ["O", 0.401, 0.9353, 0.8047], ["Sc", 0.3932, 0.8821, 0.5582]]}, "structure_after_r2scan": {"lattice_angstrom": [[11.632, -0.003, 0.105], [-0.003, 11.436, 0.455], [0.105, 0.455, 11.237]], "sites_fractional": [["O", 0.5198, 0.1073, 0.2138], ["O", 0.9344, 0.5831, 0.619], ["O", 0.4091, 0.5277, 0.1321], ["N", 0.1228, 0.3328, 0.9319], ["Sc", 0.8144, 0.5623, 0.4882], ["O", 0.636, 0.3082, 0.648], ["O", 0.3244, 0.1216, 0.9258], ["Sc", 0.3278, 0.9359, 0.9699], ["Sc", 0.2541, 0.3991, 0.8021], ["Sc", 0.8444, 0.2566, 0.4131], ["N", 0.9284, 0.4866, 0.1291], ["Sc", 0.2543, 0.7049, 0.841], ["Sc", 0.3703, 0.5911, 0.598], ["Si", 0.0422, 0.9733, 0.8803], ["Sc", 0.9846, 0.827, 0.3284], ["O", 0.6838, 0.5693, 0.6217], ["Sc", 0.8179, 0.5177, 0.7407], ["Sc", 0.0604, 0.5076, 0.9769], ["Sc", 0.4328, 0.245, 0.3131], ["Sc", 0.5181, 0.6811, 0.3648], ["O", 0.0575, 0.7941, 0.492], ["N", 0.7129, 0.9572, 0.8722], ["O", 0.8863, 0.663, 0.3482], ["O", 0.301, 0.3622, 0.3624], ["Sc", 0.1017, 0.6388, 0.5817], ["Sc", 0.743, 0.6704, 0.2351], ["O", 0.6037, 0.2005, 0.9641], ["N", 0.6176, 0.802, 0.2441], ["O", 0.1362, 0.7414, 0.7142], ["N", 0.8109, 0.7498, 0.0719], ["O", 0.1811, 0.9597, 0.8562], ["Sc", 0.5647, 0.1578, 0.5637], ["O", 0.6836, 0.531, 0.119], ["Sc", 0.0464, 0.0775, 0.3487], ["Sc", 0.8088, 0.8307, 0.7875], ["O", 0.2959, 0.2612, 0.1333], ["Sc", 0.9594, 0.281, 0.8729], ["Sc", 0.9306, 0.0483, 0.104], ["N", 0.2622, 0.9893, 0.5963], ["O", 0.0303, 0.1128, 0.9154], ["O", 0.2578, 0.2547, 0.6946], ["N", 0.2285, 0.1281, 0.3478], ["O", 0.0012, 0.2714, 0.333], ["N", 0.8217, 0.3818, 0.5295], ["Sc", 0.4309, 0.7086, 0.0852], ["Sc", 0.5464, 0.4746, 0.0157], ["O", 0.2833, 0.7328, 0.5386], ["O", 0.7706, 0.2802, 0.2485], ["N", 0.1651, 0.4701, 0.1783], ["N", 0.9676, 0.9397, 0.7607], ["Si", 0.7713, 0.2688, 0.6284], ["Sc", 0.8766, 0.0433, 0.6316], ["Sc", 0.2399, 0.7817, 0.3725], ["Si", 0.2542, 0.003, 0.2725], ["O", 0.9114, 0.4548, 0.8807], ["Sc", 0.4308, 0.2067, 0.0326], ["O", 0.4067, 0.6822, 0.7383], ["O", 0.0597, 0.1669, 0.1539], ["N", 0.6641, 0.5544, 0.3715], ["O", 0.0277, 0.7344, 0.1758], ["Sc", 0.6502, 0.846, 0.5566], ["Sc", 0.1709, 0.1776, 0.0077], ["O", 0.2252, 0.4935, 0.6254], ["Sc", 0.681, 0.8801, 0.0547], ["O", 0.3116, 0.0067, 0.1393], ["O", 0.5664, 0.3173, 0.4057], ["N", 0.9899, 0.9113, 0.0126], ["O", 0.9144, 0.9872, 0.2781], ["N", 0.4101, 0.3629, 0.9258], ["N", 0.8376, 0.2185, 0.7551], ["O", 0.4952, 0.8926, 0.0444], ["Si", 0.3122, 0.0612, 0.4668], ["O", 0.8589, 0.2239, 0.0216], ["Sc", 0.5332, 0.3226, 0.7997], ["Sc", 0.663, 0.1824, 0.142], ["Sc", 0.1741, 0.2982, 0.263], ["Sc", 0.6519, 0.4151, 0.2639], ["N", 0.3605, 0.9498, 0.3749], ["O", 0.5132, 0.7473, 0.5226], ["Sc", 0.8185, 0.5782, 0.0012], ["Sc", 0.9286, 0.3131, 0.1576], ["O", 0.1573, 0.6135, 0.376], ["Sc", 0.4772, 0.9255, 0.228], ["O", 0.6247, 0.8045, 0.7296], ["Sc", 0.7492, 0.1237, 0.9065], ["O", 0.8062, 0.8843, 0.6076], ["O", 0.9894, 0.6742, 0.9558], ["O", 0.7728, 0.6535, 0.83], ["Sc", 0.5858, 0.4496, 0.5226], ["Sc", 0.3228, 0.341, 0.549], ["O", 0.4301, 0.5299, 0.4425], ["Sc", 0.0974, 0.9012, 0.6269], ["O", 0.5015, 0.1391, 0.7399], ["N", 0.1357, 0.9215, 0.2942], ["Sc", 0.3005, 0.542, 0.2921], ["O", 0.4451, 0.4191, 0.6555], ["O", 0.5382, 0.6467, 0.9564], ["Si", 0.9576, 0.7704, 0.0518], ["O", 0.7485, 0.0372, 0.0911], ["Sc", 0.3186, 0.0921, 0.7379], ["O", 0.0076, 0.0471, 0.5204], ["O", 0.2962, 0.767, 0.9971], ["O", 0.546, 0.3277, 0.1561], ["Sc", 0.5602, 0.9633, 0.78], ["Sc", 0.0317, 0.5694, 0.2502], ["Sc", 0.2891, 0.4387, 0.0476], ["N", 0.7544, 0.1521, 0.5387], ["N", 0.4016, 0.1748, 0.4938], ["O", 0.546, 0.9756, 0.5888], ["Sc", 0.5858, 0.6381, 0.7875], ["O", 0.6318, 0.4586, 0.8527], ["N", 0.372, 0.7222, 0.2635], ["N", 0.2232, 0.5419, 0.9018], ["O", 0.3957, 0.9192, 0.7945], ["Sc", 0.3899, 0.8489, 0.615]]}, "run_times": ["r²SCAN and HSE06 on the channel's crystal in our DFT code (4 atoms): 11 s on 16 vCPUs (Intel Xeon).", "melt, quench and vibrations of the glass with PET-MAD, 6 runs (115 atoms): 1,202 to 2,734 s each on 4 vCPUs (AMD EPYC, Intel Xeon).", "r²SCAN relaxation of the glass in our DFT code, 6 runs (115 atoms): 182 to 489 s each on 16 vCPUs (AMD EPYC, Intel Xeon).", "levels of the glass in our DFT code, once with HSE06 and twice with dielectric-dependent PBE0, 6 runs (115 atoms): 258 to 434 s each on 16 vCPUs (AMD EPYC, Intel Xeon).", "melt and quench of the insulator on the channel with PET-MAD, 10 runs (293 atoms): 657 to 1,912 s each on 16 vCPUs (AMD EPYC, Intel Xeon).", "r²SCAN relaxation of the stack in our DFT code, 10 runs (383 atoms): 375 to 748 s each on 16 vCPUs (AMD EPYC, Intel Xeon)."]}